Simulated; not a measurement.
{"formula": "TlCdCl3", "space_group": "Pnma", "property": "effective masses", "method": {"name": "r²SCAN+rVV10 without spin–orbit coupling or phonons, as the bare bands' conductivity masses, averaged over each edge's carriers at 300 K", "program": "The DFT code and BoltzTraP2 26.3.1", "known_error": "Without spin–orbit coupling, masses in compounds of Tl, Pb, Bi, Po or At can be far off, and in our tests on two lead chalcogenides were about four times the measured ones or more."}, "notes": ["A carrier's mass is the harmonic mean over directions.", "The distance to the next band is the least at one k-point, among the states within 0.1 eV of the edge.", "Spin–orbit coupling on its heavy atoms can change the masses markedly.", "Coordinates of k are in the reciprocal axes of the conventional cell.", "The remaining notes are on the crystal's structure and ground state.", "Without spin–orbit coupling, the gap in r²SCAN+rVV10 of a halide of Tl or Pb is typically about 10% too narrow.", "With spin–orbit coupling a gap in r²SCAN+rVV10 is usually too narrow, so it needn't be nearer the real one than the gap without."], "values": {"electron_mass_mₑ": 0.69, "electron_masses_by_direction_mₑ": {"along b": 0.37, "along a": 0.65, "along c": 10}, "electron_density_of_states_mass_mₑ": 1.7, "effective_density_of_conduction_states_at_300_K_per_cm3": 5.4e+19, "conduction_bottom_at": "near k = (0.01, 0.48, 0.04)", "distance_to_the_next_conduction_band_eV": 0.0, "hole_mass_mₑ": 1.4, "hole_masses_by_direction_mₑ": {"along a": 0.96, "along b": 1.1, "along c": 7.8}, "hole_density_of_states_mass_mₑ": 2.7, "effective_density_of_valence_states_at_300_K_per_cm3": 1.1e+20, "valence_top_at": "near k = (0.08, 0, 0)", "distance_to_the_next_valence_band_eV": 0.0}, "structure": {"cell": {"a": 8.857, "b": 3.942, "c": 14.735}, "sites": [["Tl", "4c", 0.0702, 0.25, 0.176], ["Cd", "4c", 0.3323, 0.25, 0.9431], ["Cl", "4c", 0.2096, 0.25, 0.7876], ["Cl", "4c", 0.3341, 0.25, 0.5048], ["Cl", "4c", 0.4751, 0.25, 0.103]], "relaxed_in": "r²SCAN+rVV10", "starting_structure": "a calculated one from the Materials Project"}, "ground_state": {"method": "r²SCAN+rVV10", "program": "dft", "energy_above_hull_meV_per_atom": 0, "magnetic_order": "none"}, "run_times": {"this_property": ["r²SCAN+rVV10 single point with band energies, 6 runs (20 atoms, 20 k-points): from 12 s (bands at 32 k-points) to 65 s (bands at 158 k-points) on 16 vCPUs, summing to 3.5 min.", "r²SCAN+rVV10 single point with band energies (20 atoms, 20 k-points, bands at 2 k-points): 18 s on 4 vCPUs (AMD EPYC).", "BoltzTraP2, band interpolation and Boltzmann transport (20 atoms, 4 bands, 633 irreducible k-points): 11 s on 4 vCPUs (AMD EPYC).", "Together these used 58 vCPU-minutes."]}}